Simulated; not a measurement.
{"formula": "CsRe3O6F10", "space_group": "P-1", "property": "refractive index and optical absorption", "method": {"name": "r²SCAN by independent particles, moved to HSE06's gap, without excitons, local fields, phonons or spin–orbit coupling", "program": "dft", "known_error": "In our tests on 54 crystals with direct gaps over 1.2 eV, it missed the refractive index measured below the gap by 3% on average, while Abbe numbers were about a quarter too high, and absorption near the edge was often only half the measured."}, "notes": ["If p, d or f levels of Re form a band edge, spin–orbit coupling mixes them, which can brighten a weak or forbidden transition, though not one that parity forbids, and can shrink the spread between polarisations.", "The onsets share the error of HSE06's gap. In our tests on 35 oxides of early transition metals to which it gave over 4 eV, HSE06's gap was always wider than the measured one, mostly an edge of absorption, by 1.0 eV on average.", "Coordinates of k are in the reciprocal axes of the conventional cell.", "The remaining notes are on the crystal's structure and ground state.", "The gap of a halide in r²SCAN is typically 25 to 35% too narrow, by our tests.", "With spin–orbit coupling a gap in r²SCAN is usually too narrow, so it needn't be nearer the real one than the gap without."], "caution": "Some of these results are doubtful; see the notes after them.", "structure": {"cell": {"a": 7.232, "b": 9.897, "c": 10.389, "alpha": 114.91, "beta": 90.87, "gamma": 93.16}, "sites": [["Cs", "2i", 0.1884, 0.2106, 0.1201], ["Re", "2i", 0.2389, 0.4777, 0.6703], ["Re", "2i", 0.2605, 0.7216, 0.1175], ["Re", "2i", 0.2821, 0.8699, 0.6384], ["O", "2i", 0.2256, 0.4113, 0.4924], ["O", "2i", 0.2665, 0.8322, 0.2919], ["O", "2i", 0.2955, 0.3294, 0.697], ["O", "2i", 0.3132, 0.5544, 0.1108], ["O", "2i", 0.3549, 0.0186, 0.6111], ["O", "2i", 0.3843, 0.7276, 0.5108], ["F", "2i", 0.006, 0.6736, 0.0907], ["F", "2i", 0.0131, 0.5347, 0.3023], ["F", "2i", 0.0517, 0.8301, 0.5448], ["F", "2i", 0.1357, 0.9668, 0.8023], ["F", "2i", 0.1693, 0.6865, 0.6914], ["F", "2i", 0.1957, 0.8701, 0.0525], ["F", "2i", 0.2389, 0.6017, 0.8871], ["F", "2i", 0.4581, 0.8912, 0.7804], ["F", "2i", 0.4739, 0.5723, 0.6994], ["F", "2i", 0.5023, 0.2285, 0.9227]], "relaxed_in": "r²SCAN", "starting_structure": "a calculated one from the Materials Project"}, "values": {"refractive_index_at_long_wavelengths": 1.71, "electronic_permittivity": 2.93, "refractive_index_at_589_nm": 1.74, "refractive_index_at_589_nm_by_polarisation": {"at 15° from a": 1.63, "at 6° from c": 1.76, "at 22° from b": 1.83}, "birefringence_at_long_wavelengths": 0.178, "birefringence_at_589_nm": 0.196, "abbe_number": 32, "onset_of_direct_absorption_at_1_per_μm_eV": 5.27, "onset_above_band_gap_eV": 0.29, "onset_of_direct_absorption_at_10_per_μm_eV": 6.01, "direct_absorption_at_589_nm_per_μm": 0, "efficiency_of_an_ideal_solar_cell_0.5_μm_thick_by_direct_absorption_percent": 0.0}, "ground_state": {"method": "r²SCAN", "program": "dft", "energy_above_hull_meV_per_atom": 0, "magnetic_order": "none"}, "notes_on_the_results": {"notes": ["Every transition is moved up by 1.25 eV, which makes the least direct gap 4.99 eV, as in HSE06. That is also its band gap, to within 0.02 eV.", "The transition across r²SCAN's least direct gap, at the zone-boundary point k = (0, 0.5, −0.5), is forbidden or nearly so: its Kane energy 2|p|²/m is under 0.01 eV. The first transition at that point whose mean Kane energy is 1 eV or more lies 1.26 eV higher.", "Some polarisation reaches 1 per μm at 5.13 eV, and at 5.41 eV all of them do, a spread of 0.28 eV. The first polarisation lies at 23° from b and the last at 44° from a, 65° apart.", "Up to 12 eV, the mean ε₂, smoothed by 0.1 eV, has peaks of 6.4 at 6.6 eV, 4.1 at 7.5 eV and 5.0 at 11.9 eV.", "Spin–orbit coupling, which is left out, narrows the least direct gap by 0.10 eV, and may move the onsets by as much.", "The remaining notes are on the crystal's structure and ground state.", "The ground state's band edges weren't searched for again with spin–orbit coupling, so its gap with that may be too wide."]}, "run_times": {"this_property": ["HSE06 single point with band energies (40 atoms, 12 k-points, bands at 7 k-points): 32 s on 32 vCPUs (AMD EPYC).", "r²SCAN single point with independent-particle optics (40 atoms, 36 k-points, 325 bands, k·p interpolation between the k-points): 1.7 min on 16 vCPUs (AMD EPYC).", "r²SCAN single point with independent-particle optics (40 atoms, 36 k-points, 1 k-point for the optics, 105 empty bands): 53 s on 16 vCPUs (Intel Xeon).", "Together these used 58 vCPU-minutes."]}}